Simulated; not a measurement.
{"series": "Core levels after adsorption of BCl3 on monoclinic ZrO₂(-111)", "what_changes": "how the surface is ended", "about": "These values are gathered from the members' own records, and the series may have further members that aren't given here. A pair of members is compared in the methods that have both. The methods disagree on it if two put it in opposite orders, each by more than any stated margin, and it's otherwise too close to tell if one is within that margin. Signs are counted likewise. A percentage is null where the mean size is within the margin. Agreement between methods doesn't show that they're right.", "quantities": [{"quantity": "B 1s binding energy from the clean face's vacuum level, in eV", "methods_and_checks": ["Plane-wave PAW DFT in VASP 6.6.1, as the difference of total energies with and without a core hole, corrected on a surface for the hole's periodic images. Each functional takes the same structure, which r²SCAN+rVV10 in our DFT code relaxed, mostly from a learned potential's proposal. Each element's binding energies are tied to one measured line, so the functionals' agreement on their size shows little, and it's their changes between members that test them. The runs have a frozen core, and on our test molecules r²SCAN's 2p shifts of Al, Si, P and S were on average 6 to 7% larger than all-electron PySCF's, by up to 0.6 eV, and some metals' were off by as large a share or more. A small shift whose initial- and final-state parts nearly cancel can be off by a larger one. A member with unlike atoms of an element gives the sort that its note names. Unless the quantity names an element, that atom can be of another element from one member to the next, as the one that binds comes first. Outside metals each face has its own zero, its vacuum level, so a change of binding energy between faces includes that of their potentials, and spectra wouldn't show it as it stands. Members can differ in their site and coverage, and their own records have the known errors."], "members": [{"member": "bare monoclinic ZrO₂(-111)", "note": "1s of B in BCl3, bonded to 3 Cl, and to O of the surface; its sort is unchecked against measurements", "r²SCAN": 197.64, "HSE06": 197.63, "PBEsol": 197.66}, {"member": "hydroxylated monoclinic ZrO₂(-111), with 4.5 bridging OH per nm²", "note": "1s of B in BCl3, bonded to 3 Cl, and to O of the surface; its sort is unchecked against measurements", "r²SCAN": 197.98, "HSE06": 197.96, "PBEsol": 197.98}], "agreement": {"margin": 0.1, "all methods": {"on_each_member's_sign": {"agree": 2, "disagree": 0}, "on_each_pair's_order": {"agree": 1, "disagree": 0}}, "HSE06 against r²SCAN": {"on_each_member's_sign": {"agree": 2, "disagree": 0}, "on_each_pair's_order": {"agree": 1, "disagree": 0}, "mean_difference": -0.015, "mean_absolute_difference_as_percent_of_the_mean_size": 0.0, "mean_absolute_difference_in_changes_between_members_as_percent_of_their_mean_size": 2.9}, "PBEsol against r²SCAN": {"on_each_member's_sign": {"agree": 2, "disagree": 0}, "on_each_pair's_order": {"agree": 1, "disagree": 0}, "mean_difference": 0.01, "mean_absolute_difference_as_percent_of_the_mean_size": 0.0, "mean_absolute_difference_in_changes_between_members_as_percent_of_their_mean_size": 5.9}}}, {"quantity": "shift from free BCl3's B bonded to 3 Cl, in eV", "methods_and_checks": ["Plane-wave PAW DFT in VASP 6.6.1, as the difference of total energies with and without a core hole, corrected on a surface for the hole's periodic images. Each functional takes the same structure, which r²SCAN+rVV10 in our DFT code relaxed, mostly from a learned potential's proposal. Each element's binding energies are tied to one measured line, so the functionals' agreement on their size shows little, and it's their changes between members that test them. The runs have a frozen core, and on our test molecules r²SCAN's 2p shifts of Al, Si, P and S were on average 6 to 7% larger than all-electron PySCF's, by up to 0.6 eV, and some metals' were off by as large a share or more. A small shift whose initial- and final-state parts nearly cancel can be off by a larger one. A member with unlike atoms of an element gives the sort that its note names. Unless the quantity names an element, that atom can be of another element from one member to the next, as the one that binds comes first. Outside metals each face has its own zero, its vacuum level, so a change of binding energy between faces includes that of their potentials, and spectra wouldn't show it as it stands. Members can differ in their site and coverage, and their own records have the known errors."], "members": [{"member": "bare monoclinic ZrO₂(-111)", "note": "1s of B in BCl3, bonded to 3 Cl, and to O of the surface; counted from free BCl3's B bonded to 3 Cl; its sort is unchecked against measurements", "r²SCAN": -2.34, "HSE06": -2.35, "PBEsol": -2.32}, {"member": "hydroxylated monoclinic ZrO₂(-111), with 4.5 bridging OH per nm²", "note": "1s of B in BCl3, bonded to 3 Cl, and to O of the surface; counted from free BCl3's B bonded to 3 Cl; its sort is unchecked against measurements", "r²SCAN": -2.0, "HSE06": -2.02, "PBEsol": -2.0}], "agreement": {"margin": 0.1, "all methods": {"on_each_member's_sign": {"agree": 2, "disagree": 0}, "on_each_pair's_order": {"agree": 1, "disagree": 0}}, "HSE06 against r²SCAN": {"on_each_member's_sign": {"agree": 2, "disagree": 0}, "on_each_pair's_order": {"agree": 1, "disagree": 0}, "mean_difference": -0.015, "mean_absolute_difference_as_percent_of_the_mean_size": 0.7, "mean_absolute_difference_in_changes_between_members_as_percent_of_their_mean_size": 2.9}, "PBEsol against r²SCAN": {"on_each_member's_sign": {"agree": 2, "disagree": 0}, "on_each_pair's_order": {"agree": 1, "disagree": 0}, "mean_difference": 0.01, "mean_absolute_difference_as_percent_of_the_mean_size": 0.5, "mean_absolute_difference_in_changes_between_members_as_percent_of_their_mean_size": 5.9}}}, {"quantity": "Cl 2p3/2 binding energy from the clean face's vacuum level, in eV", "methods_and_checks": ["Plane-wave PAW DFT in VASP 6.6.1, as the difference of total energies with and without a core hole, corrected on a surface for the hole's periodic images. Each functional takes the same structure, which r²SCAN+rVV10 in our DFT code relaxed, mostly from a learned potential's proposal. Each element's binding energies are tied to one measured line, so the functionals' agreement on their size shows little, and it's their changes between members that test them. The runs have a frozen core, and on our test molecules r²SCAN's 2p shifts of Al, Si, P and S were on average 6 to 7% larger than all-electron PySCF's, by up to 0.6 eV, and some metals' were off by as large a share or more. A small shift whose initial- and final-state parts nearly cancel can be off by a larger one. A member with unlike atoms of an element gives the sort that its note names. Unless the quantity names an element, that atom can be of another element from one member to the next, as the one that binds comes first. Outside metals each face has its own zero, its vacuum level, so a change of binding energy between faces includes that of their potentials, and spectra wouldn't show it as it stands. Members can differ in their site and coverage, and their own records have the known errors."], "members": [{"member": "bare monoclinic ZrO₂(-111)", "note": "2p3/2 of Cl in BCl3, bonded to B, and to Zr of the surface; its sort is unchecked against measurements", "r²SCAN": 203.99, "HSE06": 204.01, "PBEsol": 204.02}, {"member": "hydroxylated monoclinic ZrO₂(-111), with 4.5 bridging OH per nm²", "note": "2p3/2 of Cl in BCl3, bonded to B, and to Zr of the surface; its sort is unchecked against measurements", "r²SCAN": 204.47, "HSE06": 204.51, "PBEsol": 204.47}], "agreement": {"margin": 0.1, "all methods": {"on_each_member's_sign": {"agree": 2, "disagree": 0}, "on_each_pair's_order": {"agree": 1, "disagree": 0}}, "HSE06 against r²SCAN": {"on_each_member's_sign": {"agree": 2, "disagree": 0}, "on_each_pair's_order": {"agree": 1, "disagree": 0}, "mean_difference": 0.03, "mean_absolute_difference_as_percent_of_the_mean_size": 0.0, "mean_absolute_difference_in_changes_between_members_as_percent_of_their_mean_size": 4.2}, "PBEsol against r²SCAN": {"on_each_member's_sign": {"agree": 2, "disagree": 0}, "on_each_pair's_order": {"agree": 1, "disagree": 0}, "mean_difference": 0.015, "mean_absolute_difference_as_percent_of_the_mean_size": 0.0, "mean_absolute_difference_in_changes_between_members_as_percent_of_their_mean_size": 6.3}}}, {"quantity": "shift from free BCl3's Cl bonded to B, in eV", "methods_and_checks": ["Plane-wave PAW DFT in VASP 6.6.1, as the difference of total energies with and without a core hole, corrected on a surface for the hole's periodic images. Each functional takes the same structure, which r²SCAN+rVV10 in our DFT code relaxed, mostly from a learned potential's proposal. Each element's binding energies are tied to one measured line, so the functionals' agreement on their size shows little, and it's their changes between members that test them. The runs have a frozen core, and on our test molecules r²SCAN's 2p shifts of Al, Si, P and S were on average 6 to 7% larger than all-electron PySCF's, by up to 0.6 eV, and some metals' were off by as large a share or more. A small shift whose initial- and final-state parts nearly cancel can be off by a larger one. A member with unlike atoms of an element gives the sort that its note names. Unless the quantity names an element, that atom can be of another element from one member to the next, as the one that binds comes first. Outside metals each face has its own zero, its vacuum level, so a change of binding energy between faces includes that of their potentials, and spectra wouldn't show it as it stands. Members can differ in their site and coverage, and their own records have the known errors."], "members": [{"member": "bare monoclinic ZrO₂(-111)", "note": "2p3/2 of Cl in BCl3, bonded to B, and to Zr of the surface; counted from free BCl3's Cl bonded to B; its sort is unchecked against measurements", "r²SCAN": -2.89, "HSE06": -2.88, "PBEsol": -2.85}, {"member": "hydroxylated monoclinic ZrO₂(-111), with 4.5 bridging OH per nm²", "note": "2p3/2 of Cl in BCl3, bonded to B, and to Zr of the surface; counted from free BCl3's Cl bonded to B; its sort is unchecked against measurements", "r²SCAN": -2.4, "HSE06": -2.39, "PBEsol": -2.39}], "agreement": {"margin": 0.1, "all methods": {"on_each_member's_sign": {"agree": 2, "disagree": 0}, "on_each_pair's_order": {"agree": 1, "disagree": 0}}, "HSE06 against r²SCAN": {"on_each_member's_sign": {"agree": 2, "disagree": 0}, "on_each_pair's_order": {"agree": 1, "disagree": 0}, "mean_difference": 0.01, "mean_absolute_difference_as_percent_of_the_mean_size": 0.4, "mean_absolute_difference_in_changes_between_members_as_percent_of_their_mean_size": 0.0}, "PBEsol against r²SCAN": {"on_each_member's_sign": {"agree": 2, "disagree": 0}, "on_each_pair's_order": {"agree": 1, "disagree": 0}, "mean_difference": 0.025, "mean_absolute_difference_as_percent_of_the_mean_size": 0.9, "mean_absolute_difference_in_changes_between_members_as_percent_of_their_mean_size": 6.1}}}, {"quantity": "shift from the substrate's own line, of a surface atom that the species has changed, in eV", "methods_and_checks": ["Plane-wave PAW DFT in VASP 6.6.1, as the difference of total energies with and without a core hole, corrected on a surface for the hole's periodic images. Each functional takes the same structure, which r²SCAN+rVV10 in our DFT code relaxed, mostly from a learned potential's proposal. Each element's binding energies are tied to one measured line, so the functionals' agreement on their size shows little, and it's their changes between members that test them. The runs have a frozen core, and on our test molecules r²SCAN's 2p shifts of Al, Si, P and S were on average 6 to 7% larger than all-electron PySCF's, by up to 0.6 eV, and some metals' were off by as large a share or more. A small shift whose initial- and final-state parts nearly cancel can be off by a larger one. A member with unlike atoms of an element gives the sort that its note names. Unless the quantity names an element, that atom can be of another element from one member to the next, as the one that binds comes first. Outside metals each face has its own zero, its vacuum level, so a change of binding energy between faces includes that of their potentials, and spectra wouldn't show it as it stands. Members can differ in their site and coverage, and their own records have the known errors."], "members": [{"member": "bare monoclinic ZrO₂(-111)", "note": "3d5/2 of surface Zr bonded to 6 O, and to Cl of the species; its sort is unchecked against measurements", "r²SCAN": 0.07, "HSE06": 0.08, "PBEsol": 0.04}, {"member": "hydroxylated monoclinic ZrO₂(-111), with 4.5 bridging OH per nm²", "note": "3d5/2 of surface Zr bonded to 6 O, and to Cl of the species; its sort is unchecked against measurements", "r²SCAN": 0.2, "HSE06": 0.21, "PBEsol": 0.19}], "agreement": {"margin": 0.1, "all methods": {"on_each_member's_sign": {"agree": 1, "disagree": 0, "too_close_to_tell": 1}, "on_each_pair's_order": {"agree": 1, "disagree": 0}}, "HSE06 against r²SCAN": {"on_each_member's_sign": {"agree": 1, "disagree": 0, "too_close_to_tell": 1}, "on_each_pair's_order": {"agree": 1, "disagree": 0}, "mean_difference": 0.01, "mean_absolute_difference_as_percent_of_the_mean_size": 7.4, "mean_absolute_difference_in_changes_between_members_as_percent_of_their_mean_size": 0.0}, "PBEsol against r²SCAN": {"on_each_member's_sign": {"agree": 1, "disagree": 0, "too_close_to_tell": 1}, "on_each_pair's_order": {"agree": 1, "disagree": 0}, "mean_difference": -0.02, "mean_absolute_difference_as_percent_of_the_mean_size": 14.8, "mean_absolute_difference_in_changes_between_members_as_percent_of_their_mean_size": 15.4}}}]}